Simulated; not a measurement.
{"material": "amorphous Ga₃₉Sn₃₄Zn₂₇ oxide", "family": "amorphous oxide semiconductors", "design": {"base": "Sn", "second": "Ga", "second_percent": 39, "third": "Zn", "third_percent": 27, "fourth": null, "fourth_percent": 0}, "nominal_atomic_percent": {"Ga": 15.38, "O": 60.55, "Sn": 13.41, "Zn": 10.65}, "method": "One cell of this glass, which learned potentials quenched from the melt and DFT then relaxed. One cell's values scatter about the glass's. Springs kept the hot anions from pairing. So fast a quench leaves more disorder than a real glass has, and the composition may really crystallise or unmix. VASP then calculated the cells in r²SCAN+rVV10 at one k-point, without spin. A cell counts as relaxed if no force is over 0.15 eV/Å. A learned potential proposes how the ions follow a strain or a field, and directions in which it slides are pinned. That can leave one cell's modulus a fifth too high. The moduli are Voigt's averages, an upper bound. Neighbours are counted within 1.32 times the cation's usual distance to its three nearest anions, and their means are over the cations. The mean bond length averages each kind of bond's median. The formation energy is from the elements' crystals and molecules, whose runs had their own cutoff and k-meshes, with no correction. The electrons' responses are plain r²SCAN's. ε∞ is from our DFT code, by perturbation theory on a 3×3×3 mesh, with the cells as VASP had relaxed them. The ions' part of κ is VASP's, with Born charges from a finite field at one k-point. The spectrum is VASP's, of independent electrons on a 3×3×3 mesh, with the empty bands raised by HSE06's shift. Tauc's line is fitted where α is 30,000 to 200,000 per cm, and no gap is given where it ends well below the cells' lowest transitions. The index is at 633 nm, from our DFT code's ε∞, with that spectrum's dispersion.", "check_against_measurements": {"summary": "Against measurements on dense films and bulk glasses of oxides and oxynitrides, this method's mean error, and its root-mean-square error in a change, were: density 1% low and 5% (45 cases); Young's modulus 18% low and 21% (29 cases); index 1% high and 3% (34 cases); dielectric constant κ 3% low and 37% (76 cases); Tauc gap 13% low and 23% (31 cases, and 1 with no value). Over amorphous materials of all sorts, they were 1% high and 2% for 50 bond lengths, and 1% high and 13% for 53 coordination numbers. No formation energy or thermal conductivity was compared. Those cases had ε∞ from VASP's finite field at one k-point, so the index and κ with our DFT code's ε∞ haven't been compared with measurements.", "properties": {"density": {"bar": "met", "least_change_taken_as_resolved": "12%"}, "Young's modulus": {"bar": "missed, with an error in a change of 21% (23% among films), against a bar of 11% and 64% for predicting no change", "least_change_taken_as_resolved": "26%"}, "refractive index": {"bar": "missed, with an error in a change of 4.1% among films, against a bar of 3.5% and 19% for predicting no change", "least_change_taken_as_resolved": "7%"}, "dielectric constant κ": {"bar": "missed, with an error in a change of 37% (45% among films), against a bar of 15% and 90% for predicting no change", "least_change_taken_as_resolved": "57%"}, "mean bond length": {"bar": "missed, with an error in a change of 2.7% among films, against a bar of 2% and 22% for predicting no change", "least_change_taken_as_resolved": "4%"}, "mean coordination number": {"bar": "missed, with an error in a change of 13% (15% among films), against a bar of 10% and 69% for predicting no change", "least_change_taken_as_resolved": "17%"}}}, "atoms_in_the_cell": {"Ga": 16, "O": 63, "Sn": 14, "Zn": 11}, "density_g_per_cm3": 5.845, "youngs_modulus_gpa": 125.796, "mean_coordination": 4.902, "mean_bond_length_angstrom": 1.975, "formation_energy_ev_per_atom": -1.819, "static_dielectric_constant": 12.91, "refractive_index": 2.031, "bulk_modulus_gpa": 106.827, "shear_modulus_gpa": 48.244, "electronic_dielectric_constant": 3.957, "hse06_gap_between_levels_at_gamma_ev": 2.437, "failures": [], "structure_from_the_learned_potential": {"cubic_cell_side_angstrom": 10.877, "positions_angstrom": {"Ga": [[6.483, 4.693, 10.676], [4.828, 0.89, 3.79], [1.715, 9.178, 7.296], [5.713, 6.825, 4.332], [8.829, 6.746, 4.323], [5.292, 3.071, 7.66], [7.987, 2.616, 0.786], [9.464, 3.885, 5.898], [10.05, 4.777, 2.624], [0.152, 6.502, 6.739], [2.546, 7.888, 10.226], [2.974, 1.253, 6.24], [1.409, 10.533, 0.578], [8.416, 3.121, 8.436], [1.796, 2.363, 2.587], [6.842, 5.71, 6.906]], "O": [[3.487, 3.212, 8.774], [5.41, 5.212, 3.534], [9.945, 7.146, 0.058], [9.787, 1.372, 9.491], [0.536, 8.677, 3.917], [7.742, 0.751, 2.895], [10.462, 4.286, 0.732], [2.89, 3.174, 5.873], [5.877, 8.12, 3.006], [2.889, 5.765, 4.819], [3.053, 0.805, 4.436], [8.876, 9.493, 9.222], [1.918, 6.11, 10.602], [4.412, 0.629, 10.083], [5.698, 4.71, 8.959], [5.115, 8.713, 0.324], [2.546, 5.462, 7.83], [3.243, 6.888, 2.273], [1.517, 8.856, 9.095], [5.783, 10.444, 4.666], [4.838, 7.545, 5.796], [7.651, 9.472, 1.059], [8.473, 2.544, 4.955], [9.698, 1.535, 1.143], [8.814, 6.296, 2.518], [6.91, 7.305, 7.915], [3.064, 3.648, 2.961], [8.331, 10.314, 6.29], [1.527, 1.63, 7.349], [0.177, 2.955, 3.194], [6.311, 3.395, 1.065], [1.816, 0.589, 2.125], [0.554, 3.851, 9.209], [4.236, 4.944, 0.384], [10.643, 6.716, 8.488], [10.53, 0.281, 4.243], [1.986, 3.144, 0.763], [9.651, 2.454, 7.207], [5.394, 2.581, 4.06], [4.647, 1.436, 7.003], [6.936, 2.197, 7.835], [3.13, 8.963, 3.826], [5.318, 4.547, 6.428], [8.205, 3.787, 10.141], [8.308, 4.657, 7.248], [5.096, 10.674, 2.124], [9.761, 7.503, 5.836], [6.88, 6.499, 10.875], [7.363, 1.022, 10.776], [1.655, 7.602, 6.284], [3.266, 10.11, 6.9], [6.103, 9.682, 9.011], [0.946, 5.749, 2.619], [7.247, 6.415, 5.227], [9.68, 5.061, 4.479], [0.292, 4.676, 6.477], [8.542, 8.711, 3.909], [4.031, 7.221, 9.243], [8.512, 3.433, 2.444], [0.176, 10.046, 6.854], [10.666, 9.756, 0.443], [1.497, 1.015, 10.224], [2.561, 9.075, 0.769]], "Sn": [[7.083, 9.803, 3.154], [9.422, 1.744, 3.363], [1.682, 3.632, 7.457], [2.599, 5.082, 1.557], [9.912, 9.485, 5.233], [0.166, 2.49, 10.702], [10.79, 5.602, 10.124], [4.132, 4.119, 4.646], [4.129, 8.704, 2.089], [5.959, 7.718, 9.609], [5.883, 10.6, 0.149], [1.863, 7.186, 3.851], [9.054, 10.75, 10.771], [3.722, 5.156, 9.387]], "Zn": [[1.546, 10.409, 3.742], [10.443, 8.455, 9.556], [6.651, 3.762, 3.018], [7.875, 1.309, 6.31], [10.642, 0.86, 7.759], [7.729, 9.189, 7.706], [8.357, 7.441, 1.079], [4.679, 10.857, 8.242], [3.177, 2.036, 10.334], [3.39, 6.579, 6.529], [4.352, 9.351, 5.419]]}}, "structure_relaxed_by_dft": {"cubic_cell_side_angstrom": 10.857, "positions_angstrom": {"Ga": [[6.458, 4.693, 10.678], [4.815, 0.898, 3.766], [1.711, 9.164, 7.276], [5.704, 6.816, 4.344], [8.806, 6.736, 4.312], [5.305, 3.056, 7.65], [7.965, 2.62, 0.796], [9.438, 3.87, 5.891], [10.044, 4.768, 2.626], [0.152, 6.484, 6.721], [2.535, 7.858, 10.2], [2.973, 1.246, 6.218], [1.4, 10.5, 0.55], [8.458, 3.056, 8.462], [1.818, 2.336, 2.623], [6.848, 5.683, 6.926]], "O": [[3.497, 3.196, 8.758], [5.409, 5.208, 3.524], [9.938, 7.144, 0.076], [9.717, 1.436, 9.468], [0.528, 8.66, 3.903], [7.718, 0.763, 2.864], [10.457, 4.283, 0.743], [2.882, 3.17, 5.863], [5.862, 8.112, 3.007], [2.911, 5.77, 4.816], [3.019, 0.839, 4.388], [8.873, 9.517, 9.174], [1.908, 6.076, 10.577], [4.372, 0.614, 10.065], [5.7, 4.722, 8.933], [5.09, 8.692, 0.317], [2.533, 5.442, 7.816], [3.242, 6.865, 2.272], [1.52, 8.867, 9.084], [5.782, 10.439, 4.657], [4.849, 7.539, 5.826], [7.622, 9.456, 1.045], [8.42, 2.546, 4.937], [9.682, 1.525, 1.148], [8.788, 6.275, 2.508], [6.932, 7.297, 7.915], [3.077, 3.644, 2.958], [8.294, 10.288, 6.244], [1.534, 1.609, 7.35], [0.185, 2.942, 3.201], [6.273, 3.379, 1.082], [1.818, 0.575, 2.096], [0.537, 3.839, 9.188], [4.253, 4.964, 0.38], [10.636, 6.715, 8.474], [10.498, 0.279, 4.214], [1.999, 3.128, 0.764], [9.653, 2.415, 7.153], [5.393, 2.583, 4.061], [4.669, 1.427, 6.956], [6.941, 2.17, 7.861], [3.129, 8.944, 3.829], [5.319, 4.532, 6.417], [8.201, 3.806, 10.147], [8.315, 4.625, 7.272], [5.073, 10.66, 2.112], [9.737, 7.499, 5.831], [6.87, 6.503, 0.01], [7.326, 1.031, 10.76], [1.66, 7.584, 6.259], [3.258, 10.109, 6.873], [6.096, 9.676, 8.994], [0.951, 5.729, 2.625], [7.241, 6.394, 5.238], [9.681, 5.061, 4.482], [0.293, 4.658, 6.463], [8.521, 8.696, 3.887], [4.025, 7.204, 9.206], [8.504, 3.441, 2.447], [0.167, 10.028, 6.828], [10.619, 9.744, 0.44], [1.455, 1.01, 10.172], [2.541, 9.039, 0.776]], "Sn": [[7.067, 9.794, 3.14], [9.397, 1.748, 3.361], [1.672, 3.61, 7.44], [2.604, 5.064, 1.553], [9.886, 9.47, 5.212], [0.166, 2.496, 10.702], [10.744, 5.59, 10.103], [4.133, 4.115, 4.644], [4.116, 8.678, 2.083], [5.949, 7.71, 9.589], [5.854, 10.583, 0.141], [1.854, 7.169, 3.852], [9.014, 10.744, 10.748], [3.72, 5.138, 9.363]], "Zn": [[1.538, 10.378, 3.715], [10.416, 8.446, 9.538], [6.652, 3.762, 3.034], [7.834, 1.301, 6.299], [10.624, 0.839, 7.757], [7.723, 9.156, 7.664], [8.336, 7.438, 1.082], [4.67, 10.837, 8.216], [3.147, 2.023, 10.311], [3.397, 6.569, 6.54], [4.369, 9.339, 5.418]]}}, "run_times": ["melt and quench on the learned potential PET-MAD-S 1.6, 6 runs (101 to 104 atoms): 1,936 to 3,060 s each on 16 vCPUs (AMD EPYC, Intel Xeon).", "r²SCAN response to a field in our DFT code, 4 runs (101 to 104 atoms): 30 to 32 s each on one H100."]}